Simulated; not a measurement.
{"formula": "TmH2", "space_group": "Fm-3m", "property": "relaxed structure and formation energy", "method": {"name": "r²SCAN", "program": "our DFT code", "known_error": "On compounds of trivalent lanthanides with 4f in the core in our tests, it missed measured volumes by 1.5% and five formation enthalpies by 0.1 eV per atom on average. Its competing phases and elements may have used one too. Put on one zero, their energies agreed within 0.13 meV per atom in nine of ten, but about one magnetic run in fifty ended in another state."}, "notes": ["A learned potential took the relaxation's first steps, and DFT finished it. No distortion of lower symmetry was looked for, except any that an order of spins or orbitals brings, so the crystal may be unstable against one.", "The hull is built from a list of measured and predicted phases of these elements, in the same method. Most of those were relaxed by a learned potential and then loosely by DFT, which in a few left the potential's cell as it was.", "The states at the Fermi level are averaged over about 0.1 eV.", "The formation energy leaves out zero-point energy, which matters with so much hydrogen.", "Our list of phases has no other structure of this formula, so none was compared.", "Tm is calculated as trivalent, with its 4f electrons held in the core, so their moment and levels are left out. Its PAW file is pslibrary's, regenerated with an added f projector that was set by agreement with VASP."], "values": {"formation_energy_eV_per_atom": -0.799, "energy_above_hull_meV_per_atom": 0, "band_gap_eV": 0.0, "states_at_fermi_level_per_eV_per_atom": 0.19, "unenhanced_sommerfeld_coefficient_mJ_per_K2_per_mol_of_atoms": 0.45, "density_g_per_cm3": 8.77, "volume_Å3_per_atom": 10.8, "magnetic_order_without_4f_moments": "none", "dimensions_of_bonding": 3, "is_polar": false, "nearest_neighbours_Å": {"Tm–H": 2.19}, "neighbours": {"Tm": "8 H at 2.19 Å and 12 Tm at 3.58 Å [TmH₈ cube]", "H": "4 Tm at 2.19 Å"}, "lowest_mixture_of_other_formulas": [{"formula": "Tm10H21", "space_group": "P-1", "share_of_atoms": 0.984, "formation_energy_eV_per_atom": -0.785, "structure_is_by_analogy": true}, {"formula": "Tm", "share_of_atoms": 0.016}], "energy_above_that_mixture_meV_per_atom": -26}, "measured": ["Measured at an unlisted temperature: a = 5.090 Å (Wyckoff, Crystal Structures, volume 1, 1963; COD 9009047). The relaxed volume is 1.8% smaller.", "Measured: density 8.61 g/cm³ (fluorite).", "Measured: formation enthalpy -53.8 kcal/mol (from dissociation pressures).", "Measured: formation enthalpy -224 kJ/mol.", "Measured: volume 10.99 Å³/atom (diffraction)."], "structure": {"cell": {"a": 5.06}, "sites": [["Tm", "4a", 0, 0, 0], ["H", "8c", 0.25, 0.25, 0.25]], "relaxed_in": "r²SCAN", "before_relaxation": {"source": "a measured one from the Crystallography Open Database", "space_group": "Fm-3m", "cell": {"a": 5.09}, "sites": [["Tm", "4a", 0, 0, 0], ["H", "8c", 0.25, 0.25, 0.25]]}}, "notes_on_the_results": {"notes": ["The formation energy is relative to hcp Tm (with weak ferromagnetic 5d moments in r²SCAN; another order or stacking of that metal may lie slightly lower) and H₂ molecules.", "The relaxed crystal is itself among the listed phases, one from the Materials Project, and the Materials Project or the COD lists a sample in its space group.", "Formation energies here have false steps from one lanthanide to the next. The energy above the hull mostly cancels these steps. These calculations overstate the lanthanides' contraction. In our r²SCAN tests against measured cells, insulators' volumes were typically 2% too large with Pr or Nd and 1 to 2% too small with Dy to Tm, against 0.5% too large with Y, La or Lu.", "No lower state came from starting with parallel spins.", "In r²SCAN the crystal came out without moments, but a metal with much Tm can have a lower state with weak 5d moments, as the element has. Its formation energy, and any height above the hull, would then be slightly too high."]}, "run_times": {"relaxation_and_ground_state": ["Our DFT code, r²SCAN single point, 4 runs (3 atoms): from 3 s to 5 s (both of those: 10×10×10 k-mesh, spin-polarised, light settings) on 4 vCPUs (AMD EPYC), summing to 16 s.", "Our DFT code, r²SCAN relaxation, 2 runs (3 atoms): 5 s (11×11×11 k-mesh, 5 steps) and 5 s (19×19×19 k-mesh, 4 steps) on 4 vCPUs (AMD EPYC).", "Our DFT code, r²SCAN single point with band energies (3 atoms, 11×11×11 k-mesh, bands at 199 k-points): 3 s on 4 vCPUs (AMD EPYC).", "Together these used 1.9 vCPU-minutes."]}}